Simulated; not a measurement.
{"material": "amorphous Hf₆₇Si₂₆Zr₇ oxide", "family": "amorphous high-κ oxides", "design": {"base": "Hf", "second": "Zr", "second_percent": 7, "third": "Si", "third_percent": 26, "fourth": null, "fourth_percent": 0, "nitrogen": 0}, "nominal_atomic_percent": {"Hf": 22.33, "O": 66.67, "Si": 8.67, "Zr": 2.33}, "method": "One cell of this glass, which learned potentials quenched from the melt and DFT then relaxed. One cell's values scatter about the glass's. Springs kept the hot anions from pairing. So fast a quench leaves more disorder than a real glass has, and the composition may really crystallise or unmix. VASP then calculated the cells in r²SCAN+rVV10 at one k-point, without spin. A cell counts as relaxed if no force is over 0.15 eV/Å. A learned potential proposes how the ions follow a strain or a field, and directions in which it slides are pinned. That can leave one cell's modulus a fifth too high. The moduli are Voigt's averages, an upper bound. Neighbours are counted within 1.32 times the cation's usual distance to its three nearest anions, and their means are over the cations. The mean bond length averages each kind of bond's median. The formation energy is from the elements' crystals and molecules, whose runs had their own cutoff and k-meshes, with no correction. The electrons' responses are plain r²SCAN's. The spectrum is of independent electrons on a finer mesh, with the empty bands raised by HSE06's shift. Tauc's line is fitted where α is 30,000 to 200,000 per cm, and no gap is given where it ends well below the cells' lowest transitions. The index is at 633 nm, from ε∞ in a finite field, with that spectrum's dispersion.", "check_against_measurements": {"summary": "Against measurements on dense films and bulk glasses of oxides and oxynitrides, this method's mean error, and its root-mean-square error in a change, were: density 1% low and 5% (45 cases); Young's modulus 18% low and 21% (29 cases); index 1% high and 3% (34 cases); dielectric constant κ 3% low and 37% (76 cases); Tauc gap 13% low and 23% (31 cases, and 1 with no value). Over amorphous materials of all sorts, they were 1% high and 2% for 50 bond lengths, and 1% high and 13% for 53 coordination numbers. No formation energy or thermal conductivity was compared.", "properties": {"density": {"bar": "met", "least_change_taken_as_resolved": "12%"}, "Young's modulus": {"bar": "missed, with an error in a change of 21% (23% among films), against a bar of 11% and 64% for predicting no change", "least_change_taken_as_resolved": "26%"}, "refractive index": {"bar": "missed, with an error in a change of 4.1% among films, against a bar of 3.5% and 19% for predicting no change", "least_change_taken_as_resolved": "7%"}, "dielectric constant κ": {"bar": "missed, with an error in a change of 37% (45% among films), against a bar of 15% and 90% for predicting no change", "least_change_taken_as_resolved": "57%"}, "Tauc gap": {"bar": "missed, with an error in a change of 23%, against a bar of 9% and 39% for predicting no change", "least_change_taken_as_resolved": "26%"}, "mean bond length": {"bar": "missed, with an error in a change of 2.7% among films, against a bar of 2% and 22% for predicting no change", "least_change_taken_as_resolved": "4%"}, "mean coordination number": {"bar": "missed, with an error in a change of 13% (15% among films), against a bar of 10% and 69% for predicting no change", "least_change_taken_as_resolved": "17%"}}}, "atoms_in_the_cell": {"Hf": 23, "O": 68, "Si": 9, "Zr": 2}, "density_g_per_cm3": 7.236, "youngs_modulus_gpa": 118.4, "mean_coordination": 5.794, "mean_bond_length_angstrom": 2.023, "formation_energy_ev_per_atom": -3.479, "bulk_modulus_gpa": 102.597, "shear_modulus_gpa": 45.272, "failures": [], "structure_from_the_learned_potential": {"cubic_cell_side_angstrom": 10.888, "positions_angstrom": {"Hf": [[6.743, 2.186, 10.629], [4.596, 4.37, 8.969], [1.506, 6.323, 8.807], [3.763, 6.496, 0.706], [2.17, 9.085, 10.311], [3.277, 4.106, 3.695], [3.918, 5.94, 6.005], [7.298, 6.426, 6.176], [7.609, 9.099, 4.238], [1.831, 3.723, 7.171], [4.974, 9.621, 1.105], [6.273, 1.078, 6.767], [0.404, 9.397, 4.904], [2.869, 1.321, 9.621], [7.429, 10.236, 9.367], [10.273, 2.307, 10.714], [7.367, 7.694, 0.642], [4.73, 9.506, 5.806], [8.164, 0.035, 1.436], [0.15, 5.824, 5.134], [0.048, 0.274, 7.63], [9.278, 3.441, 7.263], [9.094, 1.448, 4.606]], "O": [[7.531, 2.864, 4.182], [0.673, 7.533, 4.439], [8.478, 0.004, 3.461], [0.857, 4.468, 8.755], [5.84, 3.524, 1.171], [1.347, 2.021, 10.512], [5.74, 2.902, 6.351], [5.599, 9.76, 7.592], [7.446, 4.761, 2.528], [3.397, 2.52, 1.962], [5.772, 5.308, 5.148], [0.004, 9.906, 3.043], [8.5, 3.529, 10.67], [8.435, 9.344, 0.056], [7.949, 6.85, 4.191], [1.729, 1.569, 6.674], [1.244, 4.35, 3.543], [5.483, 7.517, 1.384], [6.139, 8.127, 5.242], [3.257, 3.927, 5.708], [5.62, 6.028, 7.493], [9.234, 8.99, 5.36], [3.097, 8.071, 8.839], [0.42, 9.274, 6.959], [1.631, 10.731, 8.887], [3.266, 8.512, 1.061], [6.338, 0.18, 0.334], [6.525, 10.628, 5.218], [10.222, 2.066, 8.53], [7.463, 1.987, 1.832], [6.961, 9.337, 2.219], [3.938, 4.881, 1.922], [6.066, 8.786, 10.063], [3.652, 10.536, 10.569], [10.742, 3.691, 1.23], [4.842, 6.297, 9.926], [7.574, 6.144, 10.369], [1.551, 5.868, 6.503], [3.435, 4.421, 10.62], [8.484, 1.005, 10.407], [9.835, 5.11, 3.42], [1.948, 6.81, 10.698], [10.82, 3.78, 6.124], [9.137, 10.18, 8.216], [6.53, 1.117, 8.744], [8.26, 1.774, 6.497], [4.575, 2.31, 10.525], [10.187, 0.798, 1.277], [6.552, 3.887, 9.294], [9.508, 6.457, 6.284], [3.355, 2.804, 8.312], [3.319, 6.01, 4.152], [8.87, 4.908, 8.489], [1.848, 0.477, 1.999], [0.575, 9.6, 0.454], [5.393, 3.366, 3.695], [7.797, 4.41, 6.068], [2.46, 10.19, 5.194], [2.865, 1.677, 4.18], [7.585, 7.813, 7.71], [4.369, 10.879, 2.609], [10.801, 7.445, 8.835], [4.237, 0.669, 6.261], [8.771, 6.98, 1.828], [3.23, 5.332, 7.934], [10.538, 0.484, 5.624], [10.286, 2.497, 3.521], [3.911, 7.887, 6.527]], "Si": [[10.775, 3.835, 2.803], [4.194, 3.5, 0.88], [6.436, 3.777, 5.174], [2.748, 0.864, 5.624], [6.74, 3.274, 2.646], [8.459, 5.921, 2.969], [3.162, 1.048, 2.671], [0.461, 10.593, 1.691], [7.916, 4.741, 9.748]], "Zr": [[9.59, 8.191, 7.474], [5.084, 7.792, 8.468]]}}, "structure_relaxed_by_dft": {"cubic_cell_side_angstrom": 10.89, "positions_angstrom": {"Hf": [[6.734, 2.185, 10.635], [4.613, 4.395, 8.946], [1.513, 6.317, 8.808], [3.768, 6.499, 0.71], [2.163, 9.083, 10.3], [3.276, 4.087, 3.698], [3.902, 5.954, 5.997], [7.299, 6.427, 6.182], [7.617, 9.098, 4.23], [1.838, 3.718, 7.175], [4.976, 9.621, 1.087], [6.286, 1.084, 6.774], [0.408, 9.401, 4.901], [2.877, 1.312, 9.618], [7.428, 10.247, 9.373], [10.277, 2.31, 10.708], [7.371, 7.701, 0.648], [4.76, 9.514, 5.821], [8.167, 0.038, 1.434], [0.152, 5.817, 5.134], [0.036, 0.27, 7.633], [9.28, 3.444, 7.258], [9.088, 1.438, 4.61]], "O": [[7.519, 2.849, 4.188], [0.664, 7.532, 4.44], [8.472, 10.885, 3.459], [0.851, 4.46, 8.753], [5.832, 3.525, 1.178], [1.352, 2.008, 10.516], [5.74, 2.911, 6.378], [5.638, 9.781, 7.61], [7.446, 4.761, 2.533], [3.39, 2.521, 1.971], [5.774, 5.317, 5.156], [10.863, 9.904, 3.039], [8.506, 3.53, 10.668], [8.437, 9.351, 0.051], [7.95, 6.856, 4.188], [1.733, 1.571, 6.677], [1.237, 4.327, 3.564], [5.483, 7.507, 1.379], [6.167, 8.128, 5.279], [3.261, 3.94, 5.714], [5.614, 6.012, 7.503], [9.23, 8.998, 5.368], [3.114, 8.069, 8.838], [0.415, 9.279, 6.952], [1.627, 10.73, 8.881], [3.269, 8.517, 1.05], [6.346, 0.18, 0.329], [6.532, 10.627, 5.22], [10.224, 2.065, 8.524], [7.459, 1.988, 1.828], [6.959, 9.326, 2.21], [3.917, 4.876, 1.924], [6.062, 8.797, 10.082], [3.651, 10.534, 10.563], [10.75, 3.694, 1.226], [4.845, 6.302, 9.921], [7.569, 6.142, 10.382], [1.554, 5.876, 6.505], [3.459, 4.433, 10.607], [8.484, 1.012, 10.407], [9.835, 5.109, 3.424], [1.957, 6.822, 10.69], [10.824, 3.782, 6.12], [9.133, 10.184, 8.215], [6.537, 1.138, 8.751], [8.26, 1.773, 6.5], [4.567, 2.29, 10.548], [10.188, 0.801, 1.265], [6.556, 3.895, 9.302], [9.51, 6.456, 6.28], [3.359, 2.811, 8.325], [3.32, 6.008, 4.143], [8.864, 4.92, 8.477], [1.839, 0.474, 2.024], [0.58, 9.602, 0.458], [5.386, 3.373, 3.707], [7.805, 4.407, 6.059], [2.442, 10.2, 5.185], [2.879, 1.683, 4.189], [7.58, 7.797, 7.726], [4.373, 10.882, 2.597], [10.828, 7.472, 8.828], [4.243, 0.664, 6.273], [8.785, 6.979, 1.823], [3.222, 5.336, 7.931], [10.534, 0.487, 5.628], [10.262, 2.488, 3.505], [3.934, 7.9, 6.534]], "Si": [[10.771, 3.831, 2.804], [4.185, 3.498, 0.877], [6.429, 3.779, 5.182], [2.754, 0.862, 5.63], [6.736, 3.272, 2.648], [8.462, 5.922, 2.968], [3.164, 1.046, 2.676], [0.455, 10.597, 1.694], [7.923, 4.745, 9.75]], "Zr": [[9.591, 8.192, 7.468], [5.099, 7.791, 8.477]]}}, "run_times": ["melt and quench on the learned potential PET-MAD-S 1.6, 6 runs (99 to 102 atoms): 4,105 to 4,655 s each on 4 vCPUs (Intel Xeon).", "r²SCAN+rVV10 relaxation in VASP, 6 runs (99 to 102 atoms): 333 to 1,323 s each on 16 vCPUs (AMD EPYC, Intel Xeon).", "r²SCAN response to a field in VASP, 4 runs (99 to 102 atoms): 865 to 2,069 s each on 16 vCPUs (AMD EPYC, Intel Xeon).", "r²SCAN+rVV10 force constants in VASP, 4 runs (99 to 102 atoms): 482 to 762 s each on 16 vCPUs (AMD EPYC, Intel Xeon).", "r²SCAN+rVV10 elastic constants in VASP, 6 runs (99 to 102 atoms): 737 to 1,438 s each on 16 vCPUs (AMD EPYC, Intel Xeon).", "HSE06 levels in VASP, 4 runs (99 to 102 atoms): 147 to 287 s each on 16 vCPUs (AMD EPYC, Intel Xeon).", "r²SCAN optical spectrum in VASP, 4 runs (99 to 102 atoms): 454 to 1,005 s each on 16 vCPUs (AMD EPYC, Intel Xeon).", "r²SCAN response to a field in VASP (again, by damped steps, as the Born charges had missed their sum rule) (99 atoms): 2,110 s on 16 vCPUs (Intel Xeon)."]}